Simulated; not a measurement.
{"guest": "Hf", "face": "C54-TiSi₂(111)", "about": "Hf in place of Si, from the face inwards. That bears on whether it gathers at the face of a growing film of TiSi2, or is buried in it. The face was cut from the crystal with a = 4.81, b = 8.27, c = 8.54 Å, with Si outermost.", "method": "Plane-wave PAW DFT in VASP 6.6.1, with its usual datasets at 450 eV. rev-vdW-DF2 made the structures, from the proposals of the learned potential PET-MAD. RPBE, BEEF-vdW and r²SCAN+rVV10 are single points on those, with all lengths scaled to each one's own lattice. The face is an ideal one, in a small cell with no other defect, and energies are electronic unless they say otherwise. The slab is Ti18Si36, 10.6 Å thick with its lowest 15 atoms held, in a cell of 0.68 nm² by 24.4 Å. Its k-mesh is 3×2 shifted for structures and 5×4 shifted for energies, which are extrapolated from a Gaussian smearing of 0.2 eV, and have a dipole correction. The slab's runs have no spin, and each state was tested for a magnet from one start in rev-vdW-DF2. As the clean slab relaxed, an atom moved by 1.07 Å from the ideal cut. Against rev-vdW-DF2's, lengths are +0.7% in RPBE, -0.1% in BEEF-vdW, -0.4% in r²SCAN+rVV10. The guest is counted from solid Hf, and the atom that it replaces from solid Si, which needn't be in equilibrium with this compound.", "search": "One Si atom was replaced in each of 4 of its planes. At each site, PET-MAD relaxed 32 starts up to 1.5 Å off the site, and DFT the lowest one or two that stayed within 2.4 Å of it and left the other atoms on theirs. Any structure in which whole planes of the film had slid was set aside, even if lower, since these values are for the unfaulted film. The guest may be lower between the atoms, on top of the face, or where a neighbour has filled the site, none of which is sought here, and nor is any barrier.", "known_errors": ["Our check against measurements, mostly quoted ones, had only lone atoms in pure metals, with no halogen and only two on a lattice site. It added the interstitials' zero-point energies. For the deepest H's energy against the enthalpy of solution in the bulk, in 14 cases (H), rev-vdW-DF2 was off by a mean 0.11 eV (24% of their mean size), and by 21% in the changes between them, which met our mark. The first figure is 42% in RPBE, 52% in BEEF-vdW and 23% in r²SCAN+rVV10. For the face's state against the deepest, beside the enthalpy of segregation, in 15 cases (C, S, Si and H), rev-vdW-DF2 was off by a mean 0.29 eV (23% of their mean size), and by 56% in the changes between them, which missed our mark. The first figure is 25% in RPBE, 25% in BEEF-vdW and 30% in r²SCAN+rVV10. Those on a lattice site were off by 0.70 eV (50%) and 0.75 eV (79%), against measurements that we had marked beforehand as weak.", "In random samples, the differences between a case's states and tops moved by a mean 0.01 eV (1% of their mean size) and at most 0.10 eV, in 174 cases, with two more k-points each way in rev-vdW-DF2. Lone atoms' formation energies then moved by a mean 0.01 eV (1% of their mean size) and at most 0.14 eV, in 171 cases. The Bader charges' grid wasn't tested.", "Our DFT code, a second code with its own datasets, differed on the energies between states and tops by a mean 0.02 eV (1% of their mean size) and at most 0.14 eV, in 122 cases, and in r²SCAN+rVV10 by a mean 0.02 eV (1% of their mean size) and at most 0.15 eV, in 122 cases. It didn't repeat the formation energies.", "On lattice sites, a larger slab moved those differences in rev-vdW-DF2 by a mean 0.11 eV (13% of their mean size) and at most 0.53 eV, in 18 cases, and the formation energies by a mean 0.09 eV (5% of their mean size) and at most 0.59 eV, in 20 cases.", "Between the atoms, a larger slab moved those differences in rev-vdW-DF2 by a mean 0.08 eV (4% of their mean size) and at most 0.37 eV, in 9 cases, and the formation energies by a mean 0.05 eV (4% of their mean size) and at most 0.20 eV, in 9 cases.", "With three times the starts, on the same potential, 1 of 119 states and 1 of 15 tops were new or over 0.05 eV lower."], "sites": [{"site_under_the_outermost_atoms_Å": 0.0, "the_guest_lies": "beside or over the vacancy, rather than in it", "formation_energy_eV": {"rev-vdW-DF2": 1.12, "RPBE": 1.08, "BEEF-vdW": 1.16, "r²SCAN+rVV10": 1.22, "range": "0.14 eV, 12% of their mean size", "signs": "agree"}, "energy_over_that_at_4.4_Å_eV": {"rev-vdW-DF2": -0.07, "RPBE": -0.13, "BEEF-vdW": -0.09, "r²SCAN+rVV10": 0.02, "range": "0.15 eV, of values near zero", "signs": "too near zero to tell"}, "in_rev-vdW-DF2": {"move_off_the_site_Å": 2.21, "height_over_the_clean_face's_outermost_atoms_Å": 0.58, "nearest_neighbours_Å": {"Si": [2.62, 2.67, 2.69, 3.16], "Ti": [2.64, 3.1]}, "bader_charge_e": 0.78, "largest_move_of_a_film_atom_Å": 0.49, "it_and_its_neighbours_Å": "Hf 0.00 0.00 0.58; Si -1.89 1.44 -0.52; Ti 0.48 0.39 -1.98; Si 1.76 1.95 0.13; Si 1.94 -1.51 -0.50; Ti -0.35 -2.65 -0.98; Si -1.87 -0.67 -1.87"}}, {"site_under_the_outermost_atoms_Å": 0.6, "the_guest_lies": "in the site", "formation_energy_eV": {"rev-vdW-DF2": 1.5, "RPBE": 1.55, "BEEF-vdW": 1.57, "r²SCAN+rVV10": 1.66, "range": "0.16 eV, 10% of their mean size", "signs": "agree"}, "energy_over_that_at_4.4_Å_eV": {"rev-vdW-DF2": 0.3, "RPBE": 0.33, "BEEF-vdW": 0.32, "r²SCAN+rVV10": 0.46, "range": "0.16 eV, 45% of their mean size", "signs": "agree"}, "in_rev-vdW-DF2": {"move_off_the_site_Å": 0.38, "height_over_the_clean_face's_outermost_atoms_Å": -0.26, "nearest_neighbours_Å": {"Ti": [2.63, 2.71, 2.87, 3.05], "Si": [2.71, 2.9, 2.96]}, "bader_charge_e": 0.58, "largest_move_of_a_film_atom_Å": 0.42, "it_and_its_neighbours_Å": "Hf 0.00 0.00 -0.26; Ti 1.71 1.86 -0.98; Ti -2.30 -1.24 -0.96; Si -0.33 -2.67 0.06; Ti -1.49 1.84 -1.90; Si -0.01 -2.12 -2.24; Si 0.77 0.71 -3.03; Ti 2.36 -1.23 -1.75"}}, {"site_under_the_outermost_atoms_Å": 3.1, "the_guest_lies": "in the site", "formation_energy_eV": {"rev-vdW-DF2": 0.73, "RPBE": 0.76, "BEEF-vdW": 0.8, "r²SCAN+rVV10": 0.7, "range": "0.10 eV, 13% of their mean size", "signs": "agree"}, "energy_over_that_at_4.4_Å_eV": {"rev-vdW-DF2": -0.47, "RPBE": -0.46, "BEEF-vdW": -0.45, "r²SCAN+rVV10": -0.5, "range": "0.05 eV, 11% of their mean size", "signs": "agree"}, "in_rev-vdW-DF2": {"move_off_the_site_Å": 0.13, "height_over_the_clean_face's_outermost_atoms_Å": -3.03, "nearest_neighbours_Å": {"Si": [2.7, 2.7, 2.77, 2.78, 2.8, 2.95, 3.0, 3.02, 3.29], "Ti": [2.74, 2.76, 2.86, 2.89, 2.92]}, "bader_charge_e": 0.92, "largest_move_of_a_film_atom_Å": 0.31, "it_and_its_neighbours_Å": "Hf 0.00 0.00 -3.03; Si 1.64 2.12 -3.36; Si -2.47 -1.01 -3.44; Ti -0.18 -2.10 -4.78; Ti 0.90 1.21 -0.72; Si -0.70 -0.69 -0.44; Si 2.15 -1.11 -4.40; Si -1.57 1.89 -4.37; Ti 0.72 0.95 -5.62; Ti 1.50 -2.01 -1.59; Ti -2.38 1.01 -1.67; Si 2.86 0.06 -2.31; Si -0.84 -2.81 -2.39; Si -0.63 2.86 -2.30; Si -1.62 -0.10 -5.88"}}, {"site_under_the_outermost_atoms_Å": 4.4, "the_guest_lies": "in the site", "formation_energy_eV": {"rev-vdW-DF2": 1.2, "RPBE": 1.22, "BEEF-vdW": 1.25, "r²SCAN+rVV10": 1.2, "range": "0.05 eV, 4% of their mean size", "signs": "agree"}, "in_rev-vdW-DF2": {"move_off_the_site_Å": 0.12, "height_over_the_clean_face's_outermost_atoms_Å": -4.27, "nearest_neighbours_Å": {"Si": [2.62, 2.66, 2.76, 2.8, 2.87, 3.01, 3.13], "Ti": [2.71, 2.74, 2.85, 2.92, 2.94]}, "bader_charge_e": 0.86, "largest_move_of_a_film_atom_Å": 0.27, "it_and_its_neighbours_Å": "Hf 0.00 0.00 -4.27; Si 0.89 1.27 -2.16; Si -0.10 -2.00 -6.03; Ti -2.51 -0.93 -4.69; Ti 1.60 2.19 -4.67; Si 1.53 -1.92 -3.00; Si -2.29 1.11 -3.10; Ti 2.30 -1.00 -5.62; Si 0.77 1.03 -6.83; Ti -1.55 2.08 -5.62; Ti -0.78 -0.81 -1.55; Si -0.84 -2.75 -3.39; Si 2.99 0.18 -3.39"}}], "run_times": ["rev-vdW-DF2 single points on a crystal at several volumes in VASP, 3 runs (2 to 6 atoms): 280 to 784 s each on 16 vCPUs (AMD EPYC, Intel Xeon).", "RPBE single points on a crystal at several volumes in VASP, 3 runs (2 to 6 atoms): 23 to 281 s each on 16 vCPUs (AMD EPYC).", "BEEF-vdW single points on a crystal at several volumes in VASP, 3 runs (2 to 6 atoms): 395 to 917 s each on 16 vCPUs (AMD EPYC).", "r²SCAN+rVV10 single points on a crystal at several volumes in VASP, 3 runs (2 to 6 atoms): 334 to 1,004 s each on 16 vCPUs (AMD EPYC, Intel Xeon).", "a search with the learned potential PET-MAD, 5 runs (54 atoms): 45 to 66 s each on 16 vCPUs (AMD EPYC).", "rev-vdW-DF2 relaxation of a slab in VASP, with the learned potential PET-MAD choosing the steps, 8 runs (54 atoms): 388 to 1,196 s each on 16 vCPUs (AMD EPYC, Intel Xeon).", "rev-vdW-DF2 single point on a slab in VASP, with Bader's charges by critic2, 6 runs (54 atoms): 620 to 1,072 s each on 16 vCPUs (AMD EPYC, Intel Xeon).", "RPBE, BEEF-vdW and r²SCAN+rVV10 single points on a slab in VASP, 5 runs (54 atoms): 1,650 to 4,316 s each on 16 vCPUs (AMD EPYC, Intel Xeon).", "rev-vdW-DF2 test for spin in VASP, 5 runs (54 atoms): 894 to 3,697 s each on 16 vCPUs (AMD EPYC)."]}